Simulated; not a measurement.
{"formula": "GdFeON", "space_group": "Pca2_1", "property": "Mössbauer parameters", "of": {"nucleus": "155Gd"}, "method": {"name": "r²SCAN", "program": "dft", "known_error": "In our tests its isomer shifts missed 17 measured ones by 0.02 mm/s on average, of a range of 0.7."}, "notes": ["The parameters are for atoms at rest. Velocities are for the γ ray of 86.5 keV. The coupling is eQVzz, for the ground level's tabulated quadrupole moment Q of +1270 mb (Stone, IAEA, INDC(NDS)-0833, 2021).", "The isomer shift is against a source in SmPd₃, from the density at the nucleus by a straight line that is fitted to the measured shifts of 17 sites. Thirteen of those sites are in closely related silicides, and none is in an oxide. In our tests on three metals, Vzz was 0.4 to 1.6 times the measured one.", "Spin–orbit coupling is left out, which can move the gradients at and beside Gd. In our tests it moved some heavy elements' by next to nothing, and Bi's in Bi₂Se₃ by over half.", "The gradients are those of the magnetic state, whose order, uneven filling of the orbitals or slight distortion can give a site a gradient or an asymmetry that the structure's symmetry forbids.", "The remaining notes are on the crystal's structure and ground state.", "r²SCAN can choose the wrong magnetic order, or give one to a crystal that really has none."], "caution": "The crystal's structure or ground state is in some doubt; see the notes after the results.", "structure": {"cell": {"a": 5.567, "b": 7.725, "c": 5.453}, "sites": [["Gd", "4a", 0.0239, 0.1467, 0], ["Fe", "4a", 0.0993, 0.468, 0.3835], ["O", "4a", 0.2503, 0.9815, 0.7559], ["N", "4a", 0.1196, 0.3871, 0.718]], "relaxed_in": "r²SCAN", "starting_structure": "a calculated one from the Open Quantum Materials Database"}, "values": {"sites": {"Gd": {"isomer_shift_mm_per_s": 0.47, "quadrupole_coupling_mm_per_s": -6.81, "Vzz_1e21_V_per_m2": -15.5, "asymmetry": 0.53, "Vzz_axis": "at 75° to its shortest bond (to O)"}}}, "ground_state": {"method": "r²SCAN", "program": "dft", "energy_above_hull_meV_per_atom": 93, "magnetic_order": "antiferromagnetic", "kind_of_order_is_decided_in_this_method": false}, "notes_on_the_results": {"notes": ["No hyperfine field is given, since in our tests at Eu and Gd its contact part was 3 to 8 times the whole measured field.", "The remaining notes are on the crystal's structure and ground state.", "The magnetic order is undecided, since the lowest states are too close to rank with confidence.", "The gap depends on the order: in r²SCAN and on the same k-points, another state, with a net moment of 3.5 μB per formula unit, has a gap that is 0.17 eV narrower.", "A non-collinear magnetic order, of which none was calculated, is likely to be lower.", "Without a U, the gap in r²SCAN of a compound with moments on an open d shell can be several times too narrow."]}, "run_times": {"this_property": ["r²SCAN single point with electric field gradients (16 atoms, 192 k-points, spin-polarised): 1.9 min on 16 vCPUs (Intel Xeon)."]}}